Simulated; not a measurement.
{"formula": "TiCrGe", "space_group": "I4/mmm", "property": "orbital make-up of the electronic states", "method": {"name": "r²SCAN, with Löwdin's projections of the states", "program": "our DFT code", "known_error": "In our tests on 61 crystals, our DFT code and VASP agreed within 0.05 eV on a centre and 1 point on a share nine times in ten, but another choice of orbitals often changes a share by 10 to 60% of itself, and typically moves a centre by 0.1 eV, or by 0.3 for an early metal's d and 0.7 for a metal's p."}, "notes": ["Our DFT code projects the states on free atoms' orbitals, made orthogonal by Löwdin's method, and our own script averages over energy, so counts and shares are approximate.", "A shell's centre is the mean energy of the middle 80% of its filled states, over all its element's atoms, and its marks are the means around their 10% and 90% points. Its count includes its share of the bonds, so a formally empty shell has one too.", "Energies are from the Fermi level, and states are counted down to −17 eV. A shell may have gaps between its marks, so its centre is a mean and needn't be a level. Weight in a distant band can pull a mark far out, and the centre too.", "Densities of states are of both spins, and are converged to about 5%, except beside narrow peaks and in dips. Those at the Fermi level are averaged over about 0.1 eV, so beside a steep edge they take in its tail.", "The rest of the states lies in shells that aren't named, such as most elements' outer s, or in no orbital, as between the atoms. Most metals' empty p shells aren't projected on, so their neighbours' counts and shares take in part of that weight.", "The remaining notes are on the crystal's structure and ground state.", "r²SCAN puts the magnetic metals Cr, Fe and Co too low in energy beside many of their compounds, so one that has been made can seem unstable, most of all where that element is among its competing phases.", "r²SCAN can give a metal moments that are too large, or that the real one lacks, and can choose the wrong order.", "r²SCAN's large moments on Cr made several metals' volumes over 5% too large in our tests."], "values": {"filled_shells": {"Ti 3d": {"electrons_per_atom": 3.0, "centre_eV": -1.77, "lower_mark_eV": -4.9, "upper_mark_eV": -0.4}, "Cr 3d": {"electrons_per_atom": 5.0, "centre_eV": -2.42, "lower_mark_eV": -4.3, "upper_mark_eV": -0.9}, "Ge 4s": {"electrons_per_atom": 1.4, "centre_eV": -9.46, "lower_mark_eV": -10.5, "upper_mark_eV": -6.2}, "Ge 4p": {"electrons_per_atom": 3.2, "centre_eV": -3.4, "lower_mark_eV": -5.3, "upper_mark_eV": -1.4}}, "states_at_the_fermi_level_per_eV_per_atom": 0.51, "mean_states_per_eV_per_atom_in_ranges_from_the_fermi_level": {"−1.5 to 0 eV": 0.66, "−0.3 to 0 eV": 0.44, "0 to 0.3 eV": 0.68, "0 to 1.5 eV": 0.9}, "shares_at_the_fermi_level_percent": {"Ti 3d": 50, "Cr 3d": 33, "Ge 4p": 6, "Ge 4s": 1, "the rest": 10}, "states_at_the_fermi_level_per_eV_per_atom_of_its_element": {"Ti 3d": 0.76, "Cr 3d": 0.5, "Ge 4s": 0.018, "Ge 4p": 0.099}}, "structure": {"cell": {"a": 3.632, "c": 13.859}, "sites": [["Ti", "4e", 0, 0, 0.1776], ["Cr", "4c", 0, 0.5, 0], ["Ge", "4e", 0, 0, 0.3653]], "relaxed_in": "r²SCAN", "starting_structure": "a calculated one from the Alexandria database"}, "ground_state": {"method": "r²SCAN", "program": "our DFT code", "energy_above_hull_meV_per_atom": 2, "magnetic_order": "antiferromagnetic"}, "repeats": [{"of": "the analysis of the shells", "report": ["Our own script projected VASP's r²SCAN states of our DFT code's structure on free atoms' orbitals, made orthogonal by Löwdin's method, so counts and shares are approximate.", "Filled states per atom, of the shells that this analysis covers, with their centre, and in brackets their mean energies around the 10% and the 90% mark: Ti 3d, 3.0 electrons at −1.78 eV (−4.97 to −0.43); Cr 3d, 5.0 electrons at −2.42 eV (−4.35 to −0.90); Ge 4s, 1.3 electrons at −9.45 eV (−10.53 to −6.09); Ge 4p, 3.2 electrons at −3.41 eV (−5.32 to −1.45).", "Energies are from the Fermi level, and states are counted down to −17 eV. A shell may have gaps between its marks, and a little weight in a distant band can pull either one far out."]}, {"of": "the analysis of the Fermi level", "report": ["Our own script projected VASP's r²SCAN states of our DFT code's structure on free atoms' orbitals, made orthogonal by Löwdin's method, so counts and shares are approximate.", "States at the Fermi level, per eV and per atom of each element: Ti 3d 0.755, Cr 3d 0.497, Ge 4s 0.019 and Ge 4p 0.097. So the states there are 50% Ti 3d, 33% Cr 3d, 1% Ge 4s, 6% Ge 4p and 10% in other orbitals.", "All the states, of both spins, per eV and atom: 0.508 at the Fermi level. Below it they average 0.435 over 0.3 eV and 0.658 over 1.5 eV, and above it 0.673 and 0.898.", "Within 1.5 eV of the Fermi level, and averaged over about 0.1 eV, that density is highest (1.36) at +1.30 eV. It is lowest (0.42) at −0.20 eV."]}], "notes_on_the_results": {"notes": ["Within 1.5 eV of the Fermi level the density of states, per eV and atom and averaged over about 0.1 eV, is highest (1.36) at +1.30 eV. Within 1.5 eV of the Fermi level it is lowest (0.42) at −0.20 eV."]}, "run_times": {"this_property": ["Our DFT code, r²SCAN single point with density of states (6 atoms, 10×10×10 k-mesh, 19×19×19 k-mesh for the density of states, spin-polarised): 44 s on 16 vCPUs (Intel Xeon)."]}}